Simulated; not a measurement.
{"formula": "InGa3O6", "space_group": "P-1", "property": "point defect", "of": {"defect": "Si on Ga's site", "site": ["Ga", "2i", 0.1081, 0.1729, 0.7089]}, "method": {"name": "DD-RSH-CAM supercell at one k-point, with the atoms held where r²SCAN left them after a search in PBEsol, and corrected for its size", "program": "VASP 6.6.1, with our DFT code for the band gap and the permittivities, and pydefect 0.10.1 for the correction", "known_error": "Seventeen donors' levels were 0.19 eV from measured ones on average, but the six deeper than 0.1 eV were 0.4 off and the worst 1.7."}, "notes": ["A DX centre isn't ruled out, since the search has missed that deep state of charge −1 in other such donors. Only the nearest neighbours are listed, so longer bonds may be left out.", "The remaining notes are on the crystal's structure and ground state.", "The gap in r²SCAN is typically 20 to 30% too narrow, by our tests."], "caution": "Some of these results are doubtful; see the notes after them.", "values": {"host_band_gap_eV": 5.22, "stable_charges": [1, 0], "transition_levels": [{"charges": "+1/0", "above_valence_band_eV": 5.19, "below_conduction_band_eV": 0.03, "kind": "shallow donor"}]}, "structure": {"cell": {"a": 6.289, "b": 6.498, "c": 6.677, "alpha": 72, "beta": 61.95, "gamma": 75.79}, "sites": [["In", "2i", 0.0768, 0.3118, 0.195], ["Ga", "2i", 0.1081, 0.1729, 0.7089], ["Ga", "2i", 0.4052, 0.8117, 0.2941], ["Ga", "2i", 0.4222, 0.6883, 0.8169], ["O", "2i", 0.0628, 0.6664, 0.0614], ["O", "2i", 0.1295, 0.9665, 0.2635], ["O", "2i", 0.2392, 0.3233, 0.4042], ["O", "2i", 0.3013, 0.6778, 0.6035], ["O", "2i", 0.3683, 0.0101, 0.7688], ["O", "2i", 0.4555, 0.3527, 0.9321]], "relaxed_in": "r²SCAN", "starting_structure": "an ordered model of a disordered alloy, made by putting other elements into a structure from the Materials Project or the Crystallography Open Database and relaxing it with the learned potential PET-OMat"}, "ground_state": {"method": "r²SCAN", "program": "our DFT code", "energy_above_hull_meV_per_atom": 12, "magnetic_order": "none"}, "notes_on_the_results": {"notes": ["Charges from +1 to −1 were calculated, in a supercell of 80 atoms whose images lie 9.7 Å apart. There, at one mean-value k-point, away from Γ, VASP relaxed ten defect structures with PBEsol, and then, with r²SCAN, the best at each charge that the defect held. A relaxation stops, often at its first step in the second functional, once it is predicted to gain under 4 meV more in the first or 8 meV in the second, and that gain is counted. One that runs out of steps may have up to 50 meV left. The size correction (after Kumagai and Oba) uses a static permittivity of 9.4 to 12.1 by axis. Of three sites it is on the one that is lowest at a charge of +1, by 0.06 and 0.72 eV in PBEsol. Its other charges were started only there, and on another site its levels may differ.", "VASP then ran DD-RSH-CAM on two of the defect's structures and on the perfect cell, with the atoms held. Those are the states that were stable in r²SCAN or might become so, and the hybrid hasn't tested any other charge. The valence-band top is the perfect cell's highest level, moved by r²SCAN's step from its k-point to the true top, and the gap of 5.2 eV is DD-RSH-CAM's by our DFT code. DD-RSH-CAM's share of exact exchange falls from 100% at short range to 26% at long range, which is the inverse of the crystal's electronic permittivity, and is half way between at 0.3 Å.", "As the Fermi level rises through the gap, the defect's charge goes from +1 to 0. (+1/0) is shallow: no deeper state of its electron was found, and a hydrogen-like model with a calculated band mass of 0.25 free-electron masses binds it by roughly 0.03 eV. No negative state was found to be stable in the gap.", "Counting from the valence-band top, the study from r²SCAN's energies, in HSE06's gap of 3.8 eV, has (+1/0) shallow, about 0.03 eV from the conduction-band bottom by a hydrogen-like model.", "At a charge of +1, it has 4 O at 1.66 Å, where Ga had 4 O at 1.83 to 1.87 Å.", "In DD-RSH-CAM some of the charge is in a band at a charge of 0, so that state is left out.", "These further numbers aren't settled. A state at a charge of 0 isn't counted, since some of the charge is in a band. If it is counted, then by DD-RSH-CAM's own states, at +1 and 0, (+1/0) lies 0.37 eV inside the conduction band. The energy of so spread an electron depends on the cell. At its one k-point, the perfect crystal's lowest empty level lies 1.02 eV above the conduction-band bottom, and the electron gains up to 0.48 eV by exchange with itself.", "A shallow level's depth isn't the hybrid's own, since the model takes its mass and permittivity from the study in r²SCAN. In our tests on nine oxides of Zn, Cd or main-group metals, DD-RSH-CAM's gap was always wider than the measured one, by 0.7 eV on average. So this gap may be too wide, and levels may lie nearer one edge or both than is given."]}, "run_times": {"this_property": ["Our DFT code, r²SCAN DFPT permittivity and Born charges with their ground state (20 atoms, 80 k-points, 80-point k-mesh for the density and further k-points of its own for the field's response): 96 s on 16 vCPUs (AMD EPYC).", "Our DFT code, RPA@r²SCAN dielectric matrix at one q-point with its ground state (20 atoms, 4 k-points, 949 empty bands, 150 eV screening cutoff): 23 s on 16 vCPUs (AMD EPYC).", "Our DFT code, DD-RSH-CAM single point (20 atoms, 48 k-points): 2.4 min on 16 vCPUs (AMD EPYC).", "Our DFT code, DD-RSH-CAM's screened stand-in single point with band energies (20 atoms, 48 k-points, bands at 3 k-points): 2.6 min on 16 vCPUs (AMD EPYC).", "Our DFT code, r²SCAN single point (20 atoms, 48 k-points): 10 s on 4 vCPUs (AMD EPYC).", "Our DFT code, HSE06 single point with band energies (20 atoms, 48 k-points, bands at 3 k-points): 2.9 min on 16 vCPUs (AMD EPYC).", "Our DFT code, r²SCAN single point with band energies (20 atoms, 100 k-points, bands at 4 k-points): 9 s on 16 vCPUs (AMD EPYC).", "Our DFT code, r²SCAN DFPT Γ-point phonons, permittivity and Born charges with their ground state (20 atoms, 80 k-points, 80-point k-mesh for the density and further k-points of its own for the field's response): 2.5 min on 16 vCPUs (AMD EPYC).", "pydefect, finite-size charge corrections, 10 runs: 2 to 3 s each on 4 vCPUs, summing to 25 s.", "Its runs, timed or not, include those on the perfect crystal, and the semilocal search for the defect's structures."]}}